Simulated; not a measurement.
{"formula": "C16H11Cl7CoN3", "space_group": "P-1", "property": "electric field gradients and quadrupole couplings", "method": {"name": "r²SCAN+rVV10", "program": "dft", "known_error": "In our tests on 74 crystals, 83 quadrupole couplings of various elements lay typically 10% from the measured ones, and within 25% four times in five, though small ones can be far off."}, "notes": ["The gradients are for atoms at rest. Vzz is the tensor's principal value of largest size. A coupling is the size of eQVzz/h, for the isotope's tabulated quadrupole moment Q (Stone, IAEA, INDC(NDS)-0833, 2021). A site's number counts its element's sites in the structure's order.", "Our tests had no ²H, and no ¹⁴N in a molecule. Where water or a CH₃, NH₃ or NH₄ group turns, a measured coupling is an average, and can be far smaller.", "The remaining notes are on the crystal's structure and ground state.", "In a crystal of molecules, the gap in r²SCAN+rVV10 was typically 35 to 45% narrower than by G₀W₀ in our tests."], "caution": "Some of these results are doubtful; see the notes after them.", "values": {"sites": {"Co": {"Vzz_1e21_V_per_m2": 5.17, "asymmetry": 0.14, "isotope": "59Co", "quadrupole_coupling_size_MHz": 52.5, "highest_NQR_line_MHz": 11.2}, "C1": {"Vzz_1e21_V_per_m2": 2.51, "asymmetry": 0.39}, "C2": {"Vzz_1e21_V_per_m2": -2.28, "asymmetry": 0.85}, "C3": {"Vzz_1e21_V_per_m2": -2.21, "asymmetry": 0.5}, "C4": {"Vzz_1e21_V_per_m2": -3.36, "asymmetry": 0.98}, "C5": {"Vzz_1e21_V_per_m2": -3.4, "asymmetry": 0.01}, "C6": {"Vzz_1e21_V_per_m2": -4.44, "asymmetry": 0.08}, "C7": {"Vzz_1e21_V_per_m2": 3.23, "asymmetry": 0.23}, "C8": {"Vzz_1e21_V_per_m2": 3.38, "asymmetry": 0.11}, "C9": {"Vzz_1e21_V_per_m2": 2.37, "asymmetry": 0.25}, "C10": {"Vzz_1e21_V_per_m2": 4.05, "asymmetry": 0.11}, "C11": {"Vzz_1e21_V_per_m2": -2.24, "asymmetry": 0.85}, "C12": {"Vzz_1e21_V_per_m2": 3.23, "asymmetry": 0.09}, "C13": {"Vzz_1e21_V_per_m2": 4.17, "asymmetry": 0.17}, "C14": {"Vzz_1e21_V_per_m2": 3.1, "asymmetry": 0.21}, "C15": {"Vzz_1e21_V_per_m2": -2.28, "asymmetry": 0.63}, "C16": {"Vzz_1e21_V_per_m2": 3.31, "asymmetry": 0.99}, "N1": {"Vzz_1e21_V_per_m2": -4.43, "asymmetry": 0.07, "isotope": "14N", "quadrupole_coupling_size_MHz": 2.19, "highest_NQR_line_MHz": 1.68}, "N2": {"Vzz_1e21_V_per_m2": -3.97, "asymmetry": 0.4, "isotope": "14N", "quadrupole_coupling_size_MHz": 1.96, "highest_NQR_line_MHz": 1.67}, "N3": {"Vzz_1e21_V_per_m2": -4.63, "asymmetry": 0.05, "isotope": "14N", "quadrupole_coupling_size_MHz": 2.29, "highest_NQR_line_MHz": 1.75}, "H1": {"Vzz_1e21_V_per_m2": 2.71, "asymmetry": 0.08, "isotope": "2H", "quadrupole_coupling_size_MHz": 0.187, "highest_NQR_line_MHz": 0.144}, "H2": {"Vzz_1e21_V_per_m2": 2.73, "asymmetry": 0.06, "isotope": "2H", "quadrupole_coupling_size_MHz": 0.188, "highest_NQR_line_MHz": 0.144}, "H3": {"Vzz_1e21_V_per_m2": 2.48, "asymmetry": 0.02, "isotope": "2H", "quadrupole_coupling_size_MHz": 0.172, "highest_NQR_line_MHz": 0.13}, "H4": {"Vzz_1e21_V_per_m2": 2.73, "asymmetry": 0.04, "isotope": "2H", "quadrupole_coupling_size_MHz": 0.189, "highest_NQR_line_MHz": 0.143}, "H5": {"Vzz_1e21_V_per_m2": 2.76, "asymmetry": 0.05, "isotope": "2H", "quadrupole_coupling_size_MHz": 0.19, "highest_NQR_line_MHz": 0.145}, "H6": {"Vzz_1e21_V_per_m2": 2.72, "asymmetry": 0.06, "isotope": "2H", "quadrupole_coupling_size_MHz": 0.188, "highest_NQR_line_MHz": 0.143}, "H7": {"Vzz_1e21_V_per_m2": 2.83, "asymmetry": 0.04, "isotope": "2H", "quadrupole_coupling_size_MHz": 0.196, "highest_NQR_line_MHz": 0.149}, "H8": {"Vzz_1e21_V_per_m2": 2.84, "asymmetry": 0.07, "isotope": "2H", "quadrupole_coupling_size_MHz": 0.196, "highest_NQR_line_MHz": 0.151}, "H9": {"Vzz_1e21_V_per_m2": 2.81, "asymmetry": 0.07, "isotope": "2H", "quadrupole_coupling_size_MHz": 0.194, "highest_NQR_line_MHz": 0.149}, "H10": {"Vzz_1e21_V_per_m2": 2.78, "asymmetry": 0.03, "isotope": "2H", "quadrupole_coupling_size_MHz": 0.192, "highest_NQR_line_MHz": 0.146}, "H11": {"Vzz_1e21_V_per_m2": 2.75, "asymmetry": 0.06, "isotope": "2H", "quadrupole_coupling_size_MHz": 0.19, "highest_NQR_line_MHz": 0.145}, "Cl1": {"Vzz_1e21_V_per_m2": 19.8, "asymmetry": 0.06, "Vzz_axis": "towards a neighbouring Co", "isotope": "35Cl", "quadrupole_coupling_size_MHz": 39.0, "highest_NQR_line_MHz": 19.5}, "Cl2": {"Vzz_1e21_V_per_m2": 36.9, "asymmetry": 0.21, "Vzz_axis": "towards a neighbouring C", "isotope": "35Cl", "quadrupole_coupling_size_MHz": 72.8, "highest_NQR_line_MHz": 36.7}, "Cl3": {"Vzz_1e21_V_per_m2": 17.4, "asymmetry": 0.08, "Vzz_axis": "towards a neighbouring Co", "isotope": "35Cl", "quadrupole_coupling_size_MHz": 34.4, "highest_NQR_line_MHz": 17.2}, "Cl4": {"Vzz_1e21_V_per_m2": 38.0, "asymmetry": 0.03, "Vzz_axis": "towards a neighbouring C", "isotope": "35Cl", "quadrupole_coupling_size_MHz": 75.0, "highest_NQR_line_MHz": 37.5}, "Cl5": {"Vzz_1e21_V_per_m2": 38.0, "asymmetry": 0.02, "Vzz_axis": "towards a neighbouring C", "isotope": "35Cl", "quadrupole_coupling_size_MHz": 75.2, "highest_NQR_line_MHz": 37.6}, "Cl6": {"Vzz_1e21_V_per_m2": 20.3, "asymmetry": 0.06, "Vzz_axis": "towards a neighbouring Co", "isotope": "35Cl", "quadrupole_coupling_size_MHz": 40.2, "highest_NQR_line_MHz": 20.1}, "Cl7": {"Vzz_1e21_V_per_m2": 37.4, "asymmetry": 0.01, "Vzz_axis": "towards a neighbouring C", "isotope": "35Cl", "quadrupole_coupling_size_MHz": 73.9, "highest_NQR_line_MHz": 36.9}}}, "structure": {"cell": {"a": 8.342, "b": 10.47, "c": 11.545, "alpha": 92.8, "beta": 110.35, "gamma": 89.03}, "sites": [["Co", "2i", 0.1809, 0.1897, 0.3043], ["C", "2i", 0.0081, 0.2002, 0.5912], ["C", "2i", 0.0275, 0.1749, 0.4775], ["C", "2i", 0.0938, 0.886, 0.6347], ["C", "2i", 0.1287, 0.9527, 0.8377], ["C", "2i", 0.14, 0.2651, 0.6833], ["C", "2i", 0.2489, 0.6741, 0.0215], ["C", "2i", 0.2538, 0.9324, 0.6469], ["C", "2i", 0.2897, 0.0014, 0.8553], ["C", "2i", 0.2893, 0.2998, 0.6642], ["C", "2i", 0.2984, 0.6024, 0.4852], ["C", "2i", 0.3009, 0.27, 0.5488], ["C", "2i", 0.343, 0.627, 0.6117], ["C", "2i", 0.3543, 0.989, 0.7598], ["C", "2i", 0.4102, 0.6372, 0.4268], ["C", "2i", 0.4366, 0.3044, 0.5032], ["C", "2i", 0.4973, 0.6875, 0.6762], ["N", "2i", 0.0352, 0.8938, 0.7312], ["N", "2i", 0.1711, 0.2103, 0.4607], ["N", "2i", 0.3957, 0.2784, 0.3797], ["H", "2i", 0.1048, 0.8301, 0.3914], ["H", "2i", 0.0729, 0.9592, 0.9095], ["H", "2i", 0.1323, 0.6855, 0.9423], ["H", "2i", 0.1799, 0.5544, 0.4316], ["H", "2i", 0.2589, 0.6027, 0.661], ["H", "2i", 0.2992, 0.9264, 0.5693], ["H", "2i", 0.3602, 0.0489, 0.9434], ["H", "2i", 0.3909, 0.3495, 0.7369], ["H", "2i", 0.3787, 0.6179, 0.3283], ["H", "2i", 0.481, 0.0227, 0.7711], ["H", "2i", 0.4617, 0.2886, 0.2256], ["Cl", "2i", 0.0419, 0.3787, 0.265], ["Cl", "2i", 0.118, 0.3042, 0.8226], ["Cl", "2i", 0.1907, 0.1721, 0.1121], ["Cl", "2i", 0.2337, 0.5272, 0.0869], ["Cl", "2i", 0.2674, 0.8034, 0.13], ["Cl", "2i", 0.3143, 0.0013, 0.3552], ["Cl", "2i", 0.425, 0.6724, 0.9682]], "relaxed_in": "r²SCAN+rVV10", "starting_structure": "a measured one from the Crystallography Open Database"}, "ground_state": {"method": "r²SCAN+rVV10", "program": "dft", "energy_above_hull_meV_per_atom": 237, "magnetic_order": "none"}, "notes_on_the_results": {"notes": ["By Löwdin's projections, Cl4's p orbital along the axis of Vzz holds 1.24 electrons, and the two across it 1.94 each on average; Cl5's p orbital along the axis of Vzz holds 1.23 electrons, and the two across it 1.94 each on average; Cl7's p orbital along the axis of Vzz holds 1.25 electrons, and the two across it 1.95 each on average. These counts move charge from anions to cations, so they compare only between sites with like neighbours, and to about 0.03 electron. In our tests such counts followed large changes of a gradient, but not always those of about 10%.", "Where the asymmetry is near 1, Vzz's sign and axis say little."]}, "run_times": {"this_property": ["r²SCAN+rVV10 single point with electric field gradients (76 atoms, 48 k-points): 32 s on 16 vCPUs (AMD EPYC).", "r²SCAN+rVV10 single point (76 atoms, 48 k-points): 53 s on 16 vCPUs (AMD EPYC).", "Together these used 23 vCPU-minutes."]}}